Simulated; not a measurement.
{"formula": "CuBSe2", "space_group": "I-42d", "property": "dielectric response", "method": {"name": "r²SCAN perturbation theory, at 0 K", "program": "dft", "known_error": "In our tests against measurements, in r²SCAN, electronic permittivities over 5, in transition metals' compounds, were typically 16% too high (12 crystals), and static ones under 20 in those compounds were 13% off (10, mostly measured at room temperature)."}, "notes": ["Our six compounds of Cu had electronic permittivities 15 to 38% too high.", "The indices and the reflectance, at normal incidence, hold well below the gap and above the vibrations, and the polarisability is by Clausius and Mossotti's relation. A single permittivity is a mean over directions, and the single index and the reflectance follow from the mean electronic permittivity. The principal indices are listed lowest first, and the birefringence is their spread.", "Tensors have x along a and y in the plane of a and b, and a Born tensor is that of the atom at its site's listed position, with a row for each direction of the field.", "The listed frequencies are harmonic, at Γ and transverse, with each degenerate set given once. Stability away from Γ wasn't calculated.", "The static permittivity is for a cell that keeps its shape, so it leaves out any part from a piezoelectric strain.", "The remaining notes are on the crystal's structure and ground state.", "r²SCAN puts Cu's and Ag's filled d levels too high, so such a compound's gap is typically 0.6 to 1.1 eV too narrow, and can close."], "structure": {"cell": {"a": 5.287, "c": 9.67}, "sites": [["Cu", "4a", 0, 0, 0], ["B", "4b", 0, 0, 0.5], ["Se", "8d", 0.2964, 0.25, 0.125]], "relaxed_in": "r²SCAN", "starting_structure": "a calculated one from the Materials Project"}, "values": {"static_permittivity": 9.91, "electronic_permittivity": 8.85, "ionic_permittivity": 1.06, "refractive_index": 2.97, "principal_refractive_indices": [2.957, 2.983, 2.983], "birefringence": 0.025, "reflectance_below_the_gap": 0.247, "electronic_polarisability_Å3_per_formula_unit": 11.7, "static_permittivity_tensor": [[9.91, 0, 0], [0, 9.91, 0], [0, 0, 9.91]], "electronic_permittivity_tensor": [[8.9, 0, 0], [0, 8.9, 0], [0, 0, 8.75]], "born_charges_e": [{"site": "Cu", "mean": 0.68, "tensor": [[0.77, -0.15, 0], [0.15, 0.77, 0], [0, 0, 0.51]]}, {"site": "B", "mean": 1.65, "tensor": [[1.57, -0.1, 0], [0.1, 1.57, 0], [0, 0, 1.81]]}, {"site": "Se", "mean": -1.17, "tensor": [[-0.94, 0, 0], [0, -1.4, 0.5], [0, 0.46, -1.16]]}], "infrared_active_frequencies_cm-1": [78, 133, 160, 214, 217, 231, 480, 510, 579], "permittivity_that_each_adds": [0.03, 0.01, 0.2, 0.01, 0.03, 0.02, 0.36, 0.09, 0.31], "other_optical_frequencies_cm-1": [116, 214, 219, 242, 245, 570], "highest_polar_longitudinal_frequency_cm-1": 595}, "ground_state": {"method": "r²SCAN", "program": "dft", "energy_above_hull_meV_per_atom": 42, "magnetic_order": "none"}, "notes_on_the_results": {"notes": ["Of the 1.06 that the ions add to the mean permittivity, 0.36 comes from the vibration at 480 cm⁻¹ (kinetic energy 88% B and 12% Se), 0.31 from that at 579 cm⁻¹ (94% B) and 0.20 from that at 160 cm⁻¹ (54% Cu and 43% Se). The polar vibrations' mean frequency, weighted by what each adds and taken over inverse squares, is 293 cm⁻¹. That leaves out those under 160 cm⁻¹, which together add only 0.04.", "The lowest optical vibration's kinetic energy is 58% Cu and 41% Se, and the highest one's 94% B."]}, "run_times": {"this_property": ["r²SCAN DFPT Γ-point phonons, permittivity and Born charges with their ground state (8 atoms, 5×5×5 k-mesh, 6×6×6 k-mesh for the field's response in a reduced basis): 3.0 min on 16 vCPUs (Intel Xeon)."]}}